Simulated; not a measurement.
{"formula": "TbMn4Al8", "space_group": "I4/mmm", "property": "orbital make-up of the electronic states", "method": {"name": "r²SCAN, with Löwdin's projections of the states", "program": "our DFT code", "known_error": "In our tests on 61 crystals, our DFT code and VASP agreed within 0.05 eV on a centre and 1 point on a share nine times in ten, but another choice of orbitals often changes a share by 10 to 60% of itself, and typically moves a centre by 0.1 eV, or by 0.3 for an early metal's d and 0.7 for a metal's p."}, "notes": ["Our DFT code projects the states on free atoms' orbitals, made orthogonal by Löwdin's method, and our own script averages over energy, so counts and shares are approximate.", "A shell's centre is the mean energy of the middle 80% of its filled states, over all its element's atoms, and its marks are the means around their 10% and 90% points. Its count includes its share of the bonds, so a formally empty shell has one too.", "Energies are from the Fermi level, and states are counted down to −12 eV, or −17 for Tb 5d and Al 3p. A shell may have gaps between its marks, so its centre is a mean and needn't be a level. Weight in a distant band can pull a mark far out, and the centre too.", "Densities of states are of both spins, and are converged to about 5%, except beside narrow peaks and in dips. Those at the Fermi level are averaged over about 0.1 eV, so beside a steep edge they take in its tail.", "The rest of the states lies in shells that aren't named, such as most elements' outer s, or in no orbital, as between the atoms. Most metals' empty p shells aren't projected on, so their neighbours' counts and shares take in part of that weight.", "The d shell of Tb is wide enough to take in part of the neighbours' states, so its weight in the filled states and at the Fermi level can be too high.", "The remaining notes are on the crystal's structure and ground state.", "Tb is calculated as trivalent, with its 4f electrons held in the core, so their moment and levels are left out. Its PAW file is pslibrary's, regenerated with an added f projector that was set by agreement with VASP.", "A non-collinear magnetic order, of which none was calculated, may be lower.", "r²SCAN can give a metal moments that are too large, or that the real one lacks, and can choose the wrong order."], "caution": "The crystal's structure or ground state is in some doubt; see the notes after the results.", "values": {"filled_shells": {"Tb 5d": {"electrons_per_atom": 2.4, "centre_eV": -2.5, "lower_mark_eV": -6.0, "upper_mark_eV": -0.6}, "Mn 3d": {"electrons_per_atom": 5.8, "centre_eV": -2.4, "lower_mark_eV": -4.1, "upper_mark_eV": -0.6}, "Al 3p": {"electrons_per_atom": 2.3, "centre_eV": -3.63, "lower_mark_eV": -7.6, "upper_mark_eV": -0.9}}, "states_at_the_fermi_level_per_eV_per_atom": 0.3, "mean_states_per_eV_per_atom_in_ranges_from_the_fermi_level": {"−1.5 to 0 eV": 0.6, "−0.3 to 0 eV": 0.44, "0 to 0.3 eV": 0.3, "0 to 1.5 eV": 0.56}, "shares_at_the_fermi_level_percent": {"Mn 3d": 53, "Al 3p": 25, "Tb 5d": 7, "the rest": 14}, "states_at_the_fermi_level_per_eV_per_atom_of_its_element": {"Tb 5d": 0.29, "Mn 3d": 0.52, "Al 3p": 0.12}}, "structure": {"cell": {"a": 8.897, "c": 5.088}, "sites": [["Tb", "2a", 0, 0, 0], ["Mn", "8f", 0.25, 0.25, 0.25], ["Al", "8i", 0.3423, 0, 0], ["Al", "8j", 0.2787, 0.5, 0]], "relaxed_in": "r²SCAN", "starting_structure": "a calculated one from the Materials Project"}, "ground_state": {"method": "r²SCAN", "program": "our DFT code", "energy_above_hull_meV_per_atom": 0, "magnetic_order_without_4f_moments": "antiferromagnetic"}, "notes_on_the_results": {"notes": ["Within 1.5 eV of the Fermi level the density of states, per eV and atom and averaged over about 0.1 eV, is highest (0.77) at −1.30 eV. Within 1.5 eV of the Fermi level it is lowest (0.27) at +0.10 eV.", "The remaining notes are on the crystal's structure and ground state.", "Against the structure on which the magnetic orders were first compared, the lowest one's relaxation strains the crystal by up to 2.2% and shifts atoms by up to 0.04 Å."]}, "run_times": {"this_property": ["Our DFT code, r²SCAN single point with density of states (26 atoms, 112 k-points, 832-point k-mesh for the density of states, spin-polarised): 44 s on 16 vCPUs (AMD EPYC)."]}}